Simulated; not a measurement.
{"formula": "Sr2YRh4Sb3", "space_group": "P-4m2", "property": "Bader charges", "method": {"name": "r²SCAN, with Bader's analysis of the density", "program": "our DFT code", "known_error": "In our tests on over 100 crystals, our DFT code's and VASP's mean charges of an element differed by 0.01 e in the median, and by about 0.3 e at most, in perchlorates, where our DFT code's match a calculation with all the electrons."}, "notes": ["Sites are numbered by element in the order of the structure's list, and are given only where an element's atoms differ by 0.05 e or more.", "A Bader charge is not an oxidation state: in a salt it's usually smaller, and in an alloy it also counts how the atoms share the space.", "Our own script averages the atoms' charges, and gives any maximum of the density on a bond between two like atoms of a non-metal or metalloid to those atoms.", "Electrons between the atoms, as in an electride, count as an atom's unless the density has a maximum there.", "The values leave out spin–orbit coupling."], "structure": {"cell": {"a": 4.454, "c": 11.329}, "sites": [["Sr", "2g", 0, 0.5, 0.2639], ["Y", "1a", 0, 0, 0], ["Rh", "1c", 0.5, 0.5, 0.5], ["Rh", "1d", 0, 0, 0.5], ["Rh", "2g", 0, 0.5, 0.8559], ["Sb", "1b", 0.5, 0.5, 0], ["Sb", "2g", 0, 0.5, 0.6269]], "relaxed_in": "r²SCAN", "starting_structure": "a calculated one from the Alexandria database"}, "values": {"mean_charges_e": {"Sr": 1.39, "Y": 1.55, "Rh": -0.91, "Sb": -0.22}, "charges_of_unlike_sites_e": {"Rh1": -0.59, "Rh2": -0.62, "Rh3": -1.22, "Sb1": -0.57, "Sb2": -0.05}, "mean_basin_volumes_Å3": {"Sr": 18.8, "Y": 15.8, "Rh": 23.7, "Sb": 25.4}}, "ground_state": {"method": "r²SCAN", "program": "our DFT code", "energy_above_hull_meV_per_atom": 18, "magnetic_order": "none"}, "run_times": {"this_property": ["Our DFT code, r²SCAN single point with Bader charges (10 atoms, 384 k-points): 42 s on 4 vCPUs (AMD EPYC)."]}}